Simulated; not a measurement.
{"formula": "BaAu4Sn12", "space_group": "Im-3", "property": "plasma frequency and Fermi velocity", "method": {"name": "r²SCAN", "program": "The DFT code and BoltzTraP2 26.3.1", "known_error": "In our tests on 28 metals, its plasma frequencies missed the measured ones by 13% in the median and were mostly too high, most of all in the magnets Fe and FeSn, at 1.7 and 2.6 times the measured."}, "notes": ["BoltzTraP2 interpolated the bands from 1471 irreducible k-points. The sums over the Fermi surface are at 300 K, without spin–orbit coupling. The plasma frequency is Drude's, unscreened. All electrons are taken to have one mean free path λ, which isn't calculated. Correlations that make electrons heavier are left out."], "structure": {"cell": {"a": 9.666}, "sites": [["Ba", "2a", 0, 0, 0], ["Au", "8c", 0.25, 0.25, 0.25], ["Sn", "24g", 0, 0.1553, 0.3512]], "relaxed_in": "r²SCAN", "starting_structure": "a calculated one from the Open Quantum Materials Database"}, "values": {"plasma_frequency_eV": 3.02, "rms_fermi_velocity_1e5_m_per_s": 5.3, "resistivity_times_mean_free_path_1e-16_ohm_m2": 31.2}, "ground_state": {"method": "r²SCAN", "program": "dft", "energy_above_hull_meV_per_atom": 0, "magnetic_order": "none"}, "notes_on_the_results": {"notes": ["On their own k-mesh, these sums have 0.33 states per eV and atom at the Fermi level."]}, "run_times": {"this_property": ["r²SCAN single point with band energies, 12 runs (17 atoms, 5×5×5 k-mesh): from 10 s (bands at 18 k-points) to 82 s (bands at 736 k-points) on 16 vCPUs (AMD EPYC), summing to 8.3 min.", "BoltzTraP2, band interpolation and Boltzmann transport, 6 runs (17 atoms, 8 bands): from 4 s (18 irreducible k-points) to 23 s (1,471 irreducible k-points) on 4 vCPUs (AMD EPYC), summing to 47 s.", "Together these used 2.3 vCPU-hours."]}}